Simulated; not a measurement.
{"formula": "Mg6PtIn3", "space_group": "Pnnm", "property": "relaxed structure and formation energy", "method": {"name": "r²SCAN", "program": "dft", "known_error": "On alloys and other crystals with few anions or none in our tests, it missed measured formation enthalpies by 0.05 eV per atom and volumes by 1.5% on average. Its competing phases and elements may have used any of our builds. Put on one zero, their energies agreed within 0.13 meV per atom in nine of ten, but about one magnetic run in fifty ended in another state."}, "notes": ["A learned potential took the relaxation's first steps, and DFT finished it. No distortion of lower symmetry was looked for, except any that an order of spins or orbitals brings, so the crystal may be unstable against one.", "The values with spin–orbit coupling rest on a further run, with no atom moved. All the others leave it out.", "The hull is built from a list of measured and predicted phases of these elements, in the same method. Most of those were relaxed by a learned potential and then loosely by DFT, which in a few left the potential's cell as it was.", "In our tests the cohesive energies of 22 transition metals missed by 0.4 eV per atom on average, and a compound carries its elements' errors in proportion.", "The states at the Fermi level are averaged over about 0.1 eV.", "A label such as Mg1 counts that element's sites, in the structure's order.", "The formation energy is relative to hcp Mg, fcc Pt and tetragonal In.", "Our list of phases has no other structure of this formula, so none was compared."], "structure": {"cell": {"a": 8.574, "b": 11.224, "c": 4.578}, "sites": [["Mg", "4g", 0.0269, 0.2347, 0], ["Mg", "4g", 0.2824, 0.8856, 0], ["Mg", "4g", 0.352, 0.5638, 0], ["Pt", "2a", 0, 0, 0], ["In", "2c", 0, 0.5, 0], ["In", "4g", 0.3515, 0.1697, 0]], "relaxed_in": "r²SCAN", "before_relaxation": {"source": "a calculated one from the Alexandria database", "space_group": "Pnnm", "cell": {"a": 8.709, "b": 11.297, "c": 4.598}, "sites": [["Mg", "4g", 0.0352, 0.2335, 0], ["Mg", "4g", 0.2787, 0.8853, 0], ["Mg", "4g", 0.3499, 0.5611, 0], ["Pt", "2a", 0, 0, 0], ["In", "2c", 0, 0.5, 0], ["In", "4g", 0.3581, 0.1736, 0]]}}, "values": {"formation_energy_eV_per_atom": -0.273, "energy_above_hull_meV_per_atom": 60, "cohesive_energy_eV_per_atom": 2.59, "band_gap_eV": 0.0, "states_at_fermi_level_per_eV_per_atom": 0.33, "unenhanced_sommerfeld_coefficient_mJ_per_K2_per_mol_of_atoms": 0.78, "density_g_per_cm3": 5.17, "volume_Å3_per_atom": 22.03, "magnetic_order": "none", "formation_energy_with_spin_orbit_eV_per_atom": -0.267, "band_gap_with_spin_orbit_eV": 0.0, "states_at_fermi_level_with_spin_orbit_per_eV_per_atom": 0.33, "dimensions_of_bonding": 3, "is_polar": false, "nearest_neighbours_Å": {"Mg–Pt": 2.64, "Mg–In": 2.88}, "neighbours": {"Mg1": "1 Pt at 2.64 Å, 4 In (1 at 2.88, 2 at 2.94 and 1 at 2.99 Å) and 5 Mg (1 at 2.98, 2 at 3.16 and 2 at 3.28 Å)", "Mg2": "1 Pt at 2.74 Å, 5 Mg (1 at 2.98, 2 at 3.25 and 2 at 3.28 Å) and 6 In at 3.20 to 3.53 Å", "Mg3": "2 Pt at 2.71 Å, 5 Mg (1 at 2.91, 2 at 3.16 and 2 at 3.25 Å) and 3 In (1 at 3.10 and 2 at 3.11 Å)", "Pt": "8 Mg (2 at 2.64, 4 at 2.71 and 2 at 2.74 Å) [cube]", "In1": "8 Mg (2 at 2.99, 2 at 3.10 and 4 at 3.22 Å) and 4 In at 3.24 Å [cuboctahedron]", "In2": "9 Mg at 2.88 to 3.53 Å and 2 In at 3.24 Å"}, "shortest_distances_of_other_pairs_Å": {"Pt–In": 3.57}, "lowest_mixture_of_other_formulas": [{"formula": "Mg6PtIn2", "space_group": "P-62m", "share_of_atoms": 0.643, "formation_energy_eV_per_atom": -0.354, "structure_is_from": "Alexandria"}, {"formula": "MgIn", "space_group": "P4/mmm", "share_of_atoms": 0.243, "formation_energy_eV_per_atom": -0.136, "structure_is_from": "the Materials Project"}, {"formula": "Mg7Pt4In5", "space_group": "P-6m2", "share_of_atoms": 0.114, "formation_energy_eV_per_atom": -0.631, "structure_is_from": "our own calculations"}], "energy_above_that_mixture_meV_per_atom": 60}, "notes_on_the_results": {"notes": ["No moments survive from a start with parallel spins."]}, "run_times": {"relaxation_and_ground_state": ["The learned potential PET-MAD, first guess at the structure, which DFT may not use (20 atoms): 14 s on 4 vCPUs (Intel Xeon).", "r²SCAN single point, 2 runs (20 atoms): 18 s (72 k-points, light settings) and 24 s (30 k-points, spin-polarised) on 4 vCPUs.", "r²SCAN single point, 2 runs (20 atoms): 8 s (72 k-points, spin-polarised, light settings) and 26 s (192 k-points) on 16 vCPUs.", "r²SCAN relaxation, 2 runs (20 atoms): 23 s (96 k-points, 5 steps) and 30 s (192 k-points, 4 steps) on 16 vCPUs (Intel Xeon).", "r²SCAN single point with band energies (20 atoms, 120 k-points, bands at 126 k-points): 14 s on 16 vCPUs (AMD EPYC).", "r²SCAN single point with density of states (20 atoms, 48 k-points, 384-point k-mesh for the density of states): 10 s on 16 vCPUs (AMD EPYC).", "r²SCAN+SOC single point with density of states (20 atoms, 48 k-points, 384-point k-mesh for the density of states): 1.8 min on 16 vCPUs (Intel Xeon).", "Together these used 62 vCPU-minutes."]}}